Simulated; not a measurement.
{"formula": "SiO2", "space_group": "P4_12_12", "property": "second-order optical susceptibility", "method": {"name": "the symmetry of the structure as r²SCAN relaxed it, within 0.03 Å", "program": "dft", "known_error": "It is exact for that structure, but the relaxation can lose a weak distortion, and can't find one that the starting structure's symmetry forbids."}, "notes": ["It is zero at low frequency, since the point group allows only d₁₄ = −d₂₅, which Kleinman's symmetry forbids there. At higher frequencies d₁₄ needn't be zero.", "The remaining notes are on the crystal's structure and ground state.", "A real form can lie above another if it is made at high pressure or temperature. DFT can also misrank two forms, as r²SCAN puts rutile above anatase, and hcp Co above bcc.", "The gap in r²SCAN is typically 20 to 30% too narrow, by our tests."], "caution": "The crystal's structure or ground state is in some doubt; see the notes after the results.", "structure": {"cell": {"a": 4.984, "c": 6.926}, "sites": [["Si", "4a", 0.1982, 0.1982, 0], ["O", "8b", 0.1081, 0.7616, 0.4309]], "relaxed_in": "r²SCAN", "starting_structure": "a measured one from the Crystallography Open Database"}, "values": {"powder_d_pm_per_V": 0.0, "largest_d_with_pump_and_harmonic_polarised_alike_pm_per_V": 0.0}, "ground_state": {"method": "r²SCAN", "program": "dft", "energy_above_hull_meV_per_atom": 7, "magnetic_order": "none"}, "notes_on_the_results": {"notes": ["The remaining notes are on the crystal's structure and ground state.", "The crystal lies 7 meV per atom above another structure of this formula, a measured one (COD 9005017) in space group P3_221."]}}